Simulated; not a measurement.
{"formula": "LiBaInO3", "space_group": "P2_1/m", "property": "relaxed structure and formation energy", "method": {"name": "r²SCAN", "program": "dft", "known_error": "On oxides and halides in our tests, it missed measured formation enthalpies by 0.07 eV per atom and volumes by 1% on average. Its competing phases and elements may have used any of our builds. Put on one zero, their energies agreed within 0.13 meV per atom in nine of ten, but about one magnetic run in fifty ended in another state."}, "notes": ["A learned potential took the relaxation's first steps, and DFT finished it. No distortion of lower symmetry was looked for, except any that an order of spins or orbitals brings, so the crystal may be unstable against one.", "The hull is built from a list of measured and predicted phases of these elements, in the same method. Most of those were relaxed by a learned potential and then loosely by DFT, which in a few left the potential's cell as it was.", "A label such as O1 counts that element's sites, in the structure's order.", "The formation energy is relative to bcc Li, bcc Ba, tetragonal In and O₂ molecules.", "Our list of phases has no other structure of this formula, so none was compared.", "The gap in r²SCAN is typically 20 to 30% too narrow, by our tests."], "values": {"formation_energy_eV_per_atom": -2.232, "energy_above_hull_meV_per_atom": 7, "cohesive_energy_eV_per_atom": 4.65, "band_gap_eV": 3.38, "gap_is_direct": false, "least_direct_gap_eV": 3.43, "density_g_per_cm3": 5.99, "volume_Å3_per_atom": 14.2, "magnetic_order": "none", "dimensions_of_bonding": 3, "is_polar": false, "nearest_neighbours_Å": {"Li–O": 1.9, "In–O": 2.14, "Ba–O": 2.72}, "neighbours": {"Li": "4 O (1 at 1.90, 1 at 1.92 and 2 at 1.94 Å) [LiO₄ tetrahedron, angles 106 to 123°]", "Ba": "7 O at 2.72 to 2.82 Å [1 more O at 3.59 Å]", "In": "6 O at 2.14 to 2.27 Å [InO₆ octahedron, angles 82 to 98°]", "O1": "1 Li at 1.90 Å, 2 In at 2.27 Å and 3 Ba (1 at 2.72 and 2 at 2.82 Å)", "O2": "3 In (1 at 2.19 and 2 at 2.26 Å) and 2 Ba at 2.74 Å", "O3": "3 Li (1 at 1.92 and 2 at 1.94 Å), 1 In at 2.14 Å and 2 Ba at 2.78 Å"}, "shortest_distances_of_other_pairs_Å": {"Li–Li": 2.33, "Li–In": 2.69, "Li–Ba": 2.92, "In–In": 3.31, "Ba–Ba": 3.41, "Ba–In": 3.58}, "lowest_mixture_of_other_formulas": [{"formula": "Ba3In2O6", "space_group": "I4/mmm", "share_of_atoms": 0.611, "formation_energy_eV_per_atom": -2.413, "structure_is_from": "the Materials Project"}, {"formula": "LiInO2", "space_group": "I4_1/amd", "share_of_atoms": 0.222, "formation_energy_eV_per_atom": -1.95, "structure_is_from": "the Materials Project"}, {"formula": "Li2O", "space_group": "Fm-3m", "share_of_atoms": 0.167, "formation_energy_eV_per_atom": -1.982, "structure_is_from": "the Materials Project"}], "energy_above_that_mixture_meV_per_atom": 7}, "structure": {"cell": {"a": 7.113, "b": 3.413, "c": 7.351, "beta": 107.35}, "sites": [["Li", "2e", 0.0876, 0.25, 0.0962], ["Ba", "2e", 0.2055, 0.25, 0.7476], ["In", "2e", 0.6727, 0.25, 0.6579], ["O", "2e", 0.1251, 0.25, 0.3625], ["O", "2e", 0.5373, 0.25, 0.3482], ["O", "2e", 0.8121, 0.25, 0.9598]], "relaxed_in": "r²SCAN", "before_relaxation": {"source": "a calculated one from the Alexandria database", "space_group": "P2_1/m", "cell": {"a": 7.201, "b": 3.474, "c": 7.439, "beta": 107.21}, "sites": [["Li", "2e", 0.0887, 0.25, 0.0963], ["Ba", "2e", 0.2044, 0.25, 0.7462], ["In", "2e", 0.6719, 0.25, 0.6579], ["O", "2e", 0.1239, 0.25, 0.3629], ["O", "2e", 0.5391, 0.25, 0.3482], ["O", "2e", 0.8114, 0.25, 0.9601]]}}, "notes_on_the_results": {"notes": ["Through its 4 O, Li shares edges with 2 Li, 3 Ba and 2 In, and corners with 2 Li (Li–O–Li 123°), 3 Ba and 1 In. Through its 7 O, Ba shares faces with 2 Ba, edges with 3 Li, 2 Ba and 4 In, and corners with 3 Li and 6 In. Through its 6 O, In shares edges with 2 Li, 4 Ba and 4 In, and corners with 1 Li and 6 Ba.", "No moments survive from a start with parallel spins.", "The band gap is indirect, from a point near k = (0, 0.17, 0) to Γ. The least direct gap lies at Γ. Here k is in the reciprocal axes of the conventional cell."]}, "run_times": {"relaxation_and_ground_state": ["The learned potential PET-MAD, first guess at the structure, which DFT may not use (12 atoms): 14 s on 4 vCPUs (Intel Xeon).", "r²SCAN single point, 2 runs (12 atoms): 18 s (60 k-points, spin-polarised) and 38 s (240 k-points) on 4 vCPUs (Intel Xeon).", "r²SCAN relaxation (12 atoms, 60 k-points, 6 steps): 16 s on 4 vCPUs (Intel Xeon).", "r²SCAN single point with band energies (12 atoms, 60 k-points, bands at 128 k-points): 4 s on 16 vCPUs (AMD EPYC).", "r²SCAN single point with band energies (12 atoms, 60 k-points, bands at 36 k-points): 13 s on 4 vCPUs (Intel Xeon).", "Together these used 7.7 vCPU-minutes."]}}